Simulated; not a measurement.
{"step": "Ir(MeCp)(chd)* + O* → Ir(cyclo[CH2CHCHCHCHCH])(MeCp)* + OH*", "abbreviations": {"MeCp": "methylcyclopentadienyl, C6H7", "chd": "1,3-cyclohexadiene, C6H8"}, "face": "Ir(100)", "about": "Part of a network of reactions for the thermal atomic layer deposition of Ir on itself. The slab was cut from the crystal at rev-vdW-DF2's lattice (a = 3.859 Å), and is 7.7 Å thick, with its lowest 60% of atoms held. In rev-vdW-DF2 its surface energy is 22% above that of the lowest face that was tried, (111). In rev-vdW-DF2's tests of this slab with Cl, CO and an adatom, a finer k-mesh than the energies' moved an energy of adsorption by up to 0.009 eV (0.5%), a wider cell (where the site was the same) by 0.02 eV (0.9%), and more held layers by 0.06 eV (3.3%), where the percentages are of those energies' mean size. This face is as it was cut. A real clean Ir(100) takes on a denser, nearly hexagonal top layer, which many adsorbates undo, and which wasn't calculated.", "method": "Plane-wave PAW DFT in our DFT code. rev-vdW-DF2 made the structures and vibrations, from starts that learned potentials proposed, and r²SCAN+rVV10, optB88-vdW and RPBE are single points on those structures. optB88-vdW is close kin to rev-vdW-DF2, so their agreement shows little, and RPBE has no dispersion, so it binds large fragments too weakly. A star marks what is adsorbed. Each fragment is alone in its cell on a clean face, where a film that grows is crowded and rough. Energies are electronic, with no zero-point energy unless they say so. The slab is Ir125, with its lowest 75 atoms held, in a cell of 1.86 nm² by 27.5 Å, with a dipole correction. Its k-mesh is 2×2 shifted for structures and 3×3 shifted for energies, which are extrapolated from a Gaussian smearing of 0.2 eV. Each energy had a search for lower electronic states. rev-vdW-DF2's also tested for a magnet, and the other methods have spin only where it found one. Wavenumbers are with the slab held still, so by the reduced mass the stretch of a bond to one of its atoms is too low, by up to about half where that atom is much the lighter. Reactants and products are each at their lowest found, and apart, from runs that aren't among those timed here. For a metal complex that any cycle doses, a whole silane, H2, O2, O3 and N2O, that is only among the forms in which it lands from the gas. Atoms count as bonded within 1.22 times the sum of their covalent radii plus 0.1 Å, and hollows of different stacking aren't told apart.", "search": "The learned potential PET-MAD began 18 scans and 40 guesses with the bonds half made, and refined the lowest, which it also tried at 24 other places. Another learned potential climbed from 32 copies of the lowest tops. A second search began from a low pose of Ir(MeCp)(chd)* that DFT had relaxed. DFT tried 6 of the lowest paths, and a lower one may exist. Moves between sites and conformers are taken to be faster than the step. One calculator jumped between all these structures, which is the likely cause of any warning on its trajectory's energy.", "known_errors": ["Against 15 barriers of small molecules on Ru, Rh, Ir and NiAl, derived from measurements (three are those of functionals that match molecular beams, one of them RPBE), the mean absolute error was 0.41 eV (46% of the mean size) in rev-vdW-DF2, 0.50 (55%) in r²SCAN+rVV10, 0.35 (39%) in optB88-vdW and 0.16 (18%) in RPBE. On average rev-vdW-DF2 put the 7 from the gas 0.56 eV (77%) too low, the 5 splittings on the surface 0.29 eV (31%) too low and the 3 recombinations 0.28 eV (22%) too high. In rev-vdW-DF2, 29 differences between them of over 0.2 eV (0.87 on average) were 58% off, and 86% had the right sign. So rev-vdW-DF2 missed our pass mark (0.2 eV and 25%, with differences under 50% off and 85% right in sign). RPBE met it. Trends between faces are barely tested. No measured case had a halogen, a precursor or a large ligand, or was on Mo or a silicide.", "In all 26 whole reactions that were checked against tabulated enthalpies (of metal halides, carbonyls and RuO₄), all four methods put the way from the gaseous precursor to the film too far uphill, by a mean 1.6 to 1.9 eV a molecule (47% to 57% of the mean size). Their spread doesn't show this error, and how it's shared among the steps is unknown.", "A random 162 steps were searched again on PET-MAD alone, about three times as hard and from another seed. In rev-vdW-DF2 its top was over 0.1 eV lower (about 14% of a typical barrier) in 24, and that much higher in 11. Only 10 of the lower ones were converged saddles that lead to the products, and those were at most 0.5 eV lower.", "As a test of the program alone, VASP made r²SCAN+rVV10 single points on the same structures for 1099 steps of smaller fragments without spin. Its barriers differed from our DFT code's by a mean 0.004 eV (0.6% of their mean size), and by at most 0.03."], "outcome": "The top is a saddle that was converged on DFT's forces, with a negative curvature along its mode. DFT relaxations from its two sides gave the structures before and after it. Those could stop at 0.05 eV/Å, so either may be a shelf and no true minimum. It's the highest point of a path of several stages, not all of which DFT followed.", "top_above_the_reactants_eV": {"rev-vdW-DF2": 0.64, "r²SCAN+rVV10": 0.57, "optB88-vdW": 0.74, "RPBE": 1.13, "range": "0.56 eV, 73% of their mean size (0.17 eV without RPBE)"}, "reaction_energy_eV": {"rev-vdW-DF2": -1.25, "r²SCAN+rVV10": -1.53, "optB88-vdW": -1.11, "RPBE": -0.58, "range": "0.95 eV, 85% of their mean size (0.42 eV without RPBE)", "signs": "agree"}, "rates": {"about": "By transition-state theory, at kT/h over the highest in free energy of the top and the two sides, with no tunnelling, diffusion or count of equivalent paths. Where two fragments meet, a constant is per site, and is to be multiplied by both coverages. The adsorbate's atoms vibrate harmonically on a rigid slab, with imaginary modes and those under 50 cm⁻¹ raised to that, which understates the entropy of what is loosely bound.", "°C": [200, 300, 400], "forward": {"rev-vdW-DF2_zero_point_change_to_the_top_eV": -0.21, "rev-vdW-DF2_prefactor_over_the_top_at_300_°C_per_s": "1.2e+12", "log10_rate_constant_per_s": {"rev-vdW-DF2": [7.4, 8.3, 8.9], "r²SCAN+rVV10": [8.2, 8.9, 9.4], "optB88-vdW": [6.4, 7.4, 8.2], "RPBE": [2.3, 4.0, 5.3], "range": [5.9, 4.9, 4.1], "range_without_RPBE": [1.8, 1.5, 1.2]}}, "backward": {"rev-vdW-DF2_zero_point_change_to_the_top_eV": -0.12, "rev-vdW-DF2_prefactor_over_the_top_at_300_°C_per_s": "6.6e+12", "log10_rate_constant_per_s": {"rev-vdW-DF2": [-6.1, -2.8, -0.4], "r²SCAN+rVV10": [-8.2, -4.5, -1.9], "optB88-vdW": [-5.6, -2.4, -0.1], "RPBE": [-4.1, -1.1, 1.0], "range": [4.1, 3.4, 2.9], "range_without_RPBE": [2.6, 2.1, 1.8]}}}, "in_rev-vdW-DF2": {"apart": {"Ir(MeCp)(chd)*": "Ir to 4 Ir; C to 1 Ir (×4)", "O*": "O to 2 Ir", "Ir(cyclo[CH2CHCHCHCHCH])(MeCp)*": "Ir to 4 Ir; C to 1 Ir (×9)", "OH*": "O to 2 Ir"}, "along_the_path": {"before": {"eV_against_the_top_on_the_structures_mesh": -0.48, "parting_C21–H22_Å": 1.1, "forming_H22–O29_Å": 2.24, "bonded": "Ir to 4 Ir; C to 1 Ir (×6); O to 2 Ir"}, "top": {"eV_against_the_top_on_the_structures_mesh": 0.0, "parting_C21–H22_Å": 1.34, "forming_H22–O29_Å": 1.28, "bonded": "Ir to 4 Ir; C to 1 Ir (×5); O to 2 Ir"}, "after": {"eV_against_the_top_on_the_structures_mesh": -0.59, "parting_C21–H22_Å": 2.37, "forming_H22–O29_Å": 0.98, "bonded": "Ir to 4 Ir; C to 1 Ir (×5); O to 2 Ir"}}, "at_the_top": {"bonds_to_the_slab_Å": {"Ir1–Ir(s)": [2.57, 2.57, 2.63, 2.63], "C6–Ir(s)": [2.13], "C7–Ir(s)": [2.1], "C9–Ir(s)": [2.23], "C13–Ir(s)": [2.23], "C17–Ir(s)": [2.26], "O29–Ir(s)": [2.0, 2.02]}, "own_bonds_Å": {"C2–C6": 1.52, "C6–C7": 1.51, "C7–C9": 1.5, "Ir1–C11": 2.06, "C9–C11": 1.5, "C6–C13": 1.51, "C11–C13": 1.51, "Ir1–C15": 2.14, "C15–C17": 1.49, "C17–H18": 1.14, "C17–C19": 1.44, "C19–C21": 1.41, "C21–H22": 1.34, "C21–C24": 1.52, "Ir1–C27": 2.14, "C15–C27": 1.43, "C24–C27": 1.51}, "bader_charge_e": -0.69, "bader_charges_e": {"Ir1": 0.22, "C2": 0.03, "C6": -0.07, "C7": -0.11, "C9": -0.09, "C11": -0.1, "C13": -0.1, "C15": -0.08, "C17": -0.13, "C19": -0.04, "C21": -0.12, "C24": 0.06, "C27": -0.09, "O29": -0.87}, "work_function_eV": {"clean": 5.81, "with_it": 4.56}, "d_band_centre_of_the_bonded_atoms_when_clean_eV": -2.03, "largest_move_of_a_slab_atom_Å": 0.22, "wavenumbers_cm-1": "1285i 91 96 110 119 141 147 168 179 193 210 225 249 255 256 303 316 353 397 411 419 466 500 519 535 562 596 622 640 689 724 737 798 808 835 847 861 870 896 904 907 914 920 935 937 965 978 983 1000 1006 1023 1070 1085 1119 1135 1156 1170 1177 1189 1230 1234 1263 1281 1284 1308 1325 1342 1371 1388 1414 1418 1419 1477 2447 2882 2887 2909 2938 2956 2983 2997 3004 3008 3010 3018 3034 3038", "structure_Å": "Ir1 0.00 0.00 1.78; C2 1.43 -4.99 2.98; H3 1.15 -4.75 4.02; H4 2.53 -4.96 2.90; H5 1.10 -6.02 2.76; C6 0.78 -4.00 2.03; C7 -0.73 -4.00 1.99; H8 -1.24 -4.78 2.58; C9 -1.19 -2.58 2.18; H10 -2.16 -2.45 2.65; C11 -0.01 -1.83 2.73; H12 -0.02 -1.71 3.83; C13 1.19 -2.56 2.17; H14 2.16 -2.39 2.66; C15 0.34 1.88 2.74; H16 -0.58 2.46 2.75; C17 1.51 2.49 2.07; H18 1.40 3.63 1.98; C19 2.81 2.15 2.59; H20 3.64 2.83 2.34; C21 3.05 1.04 3.42; H22 3.53 0.23 2.46; H23 3.99 1.10 3.98; C24 1.89 0.43 4.20; H25 1.99 -0.66 4.28; H26 1.97 0.79 5.24; C27 0.52 0.81 3.69; H28 -0.29 0.64 4.40; O29 4.23 -0.14 1.46; Ir(s) -1.40 -1.57 0.20; Ir(s) -1.41 1.27 0.04; Ir(s) 1.39 -1.57 0.19; Ir(s) 1.46 1.33 0.13; Ir(s) 1.38 -4.25 0.01; Ir(s) -1.33 -4.25 -0.01; Ir(s) 4.13 -1.60 0.10; Ir(s) 4.17 1.32 0.07"}}, "notes": ["Whatever has over nine atoms other than H is in a wider cell than the rest. Each energy is taken against its own cell's clean slab."], "doubts": ["Some of these results are doubtful; see the notes after them."], "notes_on_the_results": {"doubts": ["Ir(MeCp)(chd)* has a ring that lies on the slab, and holds its Ir by only one carbon, so it's well on the way to splitting.", "Ir(cyclo[CH2CHCHCHCHCH])(MeCp)* is 0.29 eV higher in rev-vdW-DF2 in the lowest pose found with no bond past the usual limit.", "Ir(cyclo[CH2CHCHCHCHCH])(MeCp)* has a ring that lies on the slab, and holds its Ir by only one carbon, so it's well on the way to splitting."]}, "run_times": ["a search for a fragment's poses with the learned potential PET-MAD (153 atoms): 2,075 s on 16 vCPUs (Intel Xeon).", "a search for a step's saddles with the learned potential PET-MAD, 2 runs (154 atoms): 4,237 to 5,892 s each on 16 vCPUs (AMD EPYC, Intel Xeon).", "rev-vdW-DF2 search for a saddle and its ends in our DFT code, with the learned potential PET-MAD choosing the steps, 3 runs (154 atoms): 2,846 to 6,609 s each on 16 vCPUs (AMD EPYC, Intel Xeon).", "rev-vdW-DF2 relaxation of a slab in our DFT code (125 atoms): 186 s on 16 vCPUs (Intel Xeon).", "a run of our DFT code that needed more memory, 2 runs (125 to 154 atoms): 365 to 536 s each on 16 vCPUs (Intel Xeon).", "rev-vdW-DF2 single point on a slab in our DFT code, with a search for lower electronic states, 2 runs (125 to 154 atoms): 481 to 1,316 s each on 32 vCPUs (AMD EPYC, Intel Xeon).", "r²SCAN+rVV10 single point on a slab in our DFT code, with a search for lower electronic states, 2 runs (125 to 154 atoms): 524 to 613 s each on 16 vCPUs (AMD EPYC).", "optB88-vdW single point on a slab in our DFT code, with a search for lower electronic states, 2 runs (125 to 154 atoms): 178 to 511 s each on 16 vCPUs (AMD EPYC, Intel Xeon).", "RPBE single point on a slab in our DFT code, with a search for lower electronic states, 2 runs (125 to 154 atoms): 165 to 284 s each on 16 vCPUs (AMD EPYC, Intel Xeon).", "rev-vdW-DF2 single point on a slab in our DFT code, with a search for lower electronic states (125 atoms): 92 s on 16 vCPUs (AMD EPYC).", "searches for saddles and their ends with a learned potential, and not DFT (154 atoms): 25 s on one shared H100.", "rev-vdW-DF2 force constants of an adsorbate by finite differences in our DFT code, 5 runs (154 atoms): 1,951 to 3,458 s each on 16 vCPUs (AMD EPYC, Intel Xeon)."]}